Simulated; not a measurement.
{"formula": "C16H6O10Ti2", "space_group": "I4_122", "property": "effective masses", "method": {"name": "r²SCAN+rVV10 without spin–orbit coupling or phonons, as the bare bands' conductivity masses, averaged over each edge's carriers at 300 K", "program": "The DFT code and BoltzTraP2 26.3.1"}, "notes": ["A carrier's mass is the harmonic mean over directions.", "The distance to the next band is the least at one k-point, among the states within 0.1 eV of the edge.", "A density-of-states mass gives the effective density of states at 300 K, and can lie under the conductivity mass where a band isn't parabolic.", "Values are capped at 50 mₑ. A heavier mass is only rough, and the interpolation's noise can make it far too light.", "Coordinates of k are in the reciprocal axes of the conventional cell.", "The remaining notes are on the crystal's structure and ground state.", "The gap in r²SCAN+rVV10 is typically 20 to 30% too narrow, by our tests."], "caution": "Some of these results are doubtful; see the notes after them.", "values": {"electron_mass_mₑ": 7.3, "electron_masses_by_direction_mₑ": {"in the ab plane": "over 50", "along c": 2.5}, "electron_density_of_states_mass_mₑ": 11, "effective_density_of_conduction_states_at_300_K_per_cm3": 8.8e+20, "conduction_bottom_at": "near k = (0.01, 0, 0.58)", "distance_to_the_next_conduction_band_eV": 0.0, "hole_mass_mₑ": "over 50", "hole_masses_by_direction_mₑ": {"in the ab plane": "over 50", "along c": 47}, "hole_density_of_states_mass_mₑ": 18, "effective_density_of_valence_states_at_300_K_per_cm3": 1.9e+21, "valence_top_at": "zone-boundary point k = (1, 0, 0)", "distance_to_the_next_valence_band_eV": 0.0}, "structure": {"cell": {"a": 15.1, "c": 11.96}, "sites": [["Ti", "8e", 0.1974, 0.8026, 0], ["H", "8c", 0, 0, 0.113], ["H", "16g", 0.0689, 0.6246, 0.8282], ["C", "8c", 0, 0, 0.2034], ["C", "8c", 0, 0, 0.4385], ["C", "16g", 0.0391, 0.569, 0.8711], ["C", "16g", 0.0409, 0.5679, 0.9875], ["C", "16g", 0.0897, 0.6392, 0.0467], ["O", "8f", 0.7569, 0.25, 0.125], ["O", "16g", 0.1025, 0.7108, 0.9933], ["O", "16g", 0.1163, 0.6237, 0.1441]], "relaxed_in": "r²SCAN+rVV10", "starting_structure": "a measured one from the Crystallography Open Database"}, "ground_state": {"method": "r²SCAN+rVV10", "program": "dft", "energy_above_hull_meV_per_atom": 183, "magnetic_order": "none"}, "notes_on_the_results": {"notes": ["Electrons, whose edge lies at a point near k = (0.01, 0, 0.58): 110 mₑ in the ab plane and 2.55 along c, with a harmonic mean of 7.32. Their density-of-states mass, with all bands and valleys, is 10.7 mₑ. At the edge's own wavevector, the next band lies 0.03 eV higher. Among the states within 0.1 eV of the edge, that vertical distance falls to zero.", "The valence band comes within 0.02 eV of its top at a point near k = (0.01, 0, 0.58) too.", "Holes, whose edge lies at the zone-boundary point k = (1, 0, 0): 650 mₑ in the ab plane and 46.8 along c, with a harmonic mean of 120. Their band comes within 0.02 eV of that edge at a point near k = (0.01, 0, 0.58), where the gap counts as direct. Their density-of-states mass, with all bands and valleys, is 17.9 mₑ. At the edge's own wavevector, the next band lies 0.01 eV lower. Among the states within 0.1 eV of the edge, that vertical distance falls to zero.", "HSE06 puts the conduction bottom at Γ, so the electrons' masses may differ from these.", "HSE06 puts the valence top at Γ, so the holes' masses may differ from these."], "on_the_method": {"known_error": "We have no test on bands as narrow as its electrons' and holes', whose masses depend strongly on the functional, and whose real carriers often hop as small polarons."}}, "run_times": {"this_property": ["r²SCAN+rVV10 single point with band energies, 7 runs (68 atoms, 2×2×2 k-mesh): from 13 s (bands at 1 k-point) to 4.7 min (bands at 320 k-points) on 16 vCPUs (AMD EPYC), summing to 16 min.", "BoltzTraP2, band interpolation and Boltzmann transport (68 atoms, 7 bands, 390 irreducible k-points): 4 s on 4 vCPUs (AMD EPYC).", "Together these used 4.3 vCPU-hours."]}}